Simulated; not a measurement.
{"formula": "SnSe2", "space_group": "Ibam", "property": "lattice thermal conductivity", "of": {"temperature_K": 300}, "method": {"name": "the phonons' Boltzmann equation by relaxation times, with three-phonon and isotope scattering, and wave-like tunnelling between branches, on forces from r²SCAN+rVV10", "program": "The DFT code and phono3py 4.13, with our own scripts for the force constants", "known_error": "In our tests near 300 K, some in PBEsol, crystals that were too anharmonic for this method or had imaginary modes came out at 0.3 to 4 times the measured value."}, "notes": ["Wavevectors q are in the reciprocal axes of the conventional cell.", "The values leave out spin–orbit coupling.", "The remaining notes are on the crystal's structure and ground state.", "The gap in r²SCAN+rVV10 is typically 20 to 30% too narrow, by our tests."], "caution": "Some of these results are doubtful; see the notes after them.", "structure": {"cell": {"a": 6.401, "b": 9.19, "c": 6.651}, "sites": [["Sn", "4a", 0, 0, 0.25], ["Se", "8j", 0.2286, 0.1383, 0]], "relaxed_in": "r²SCAN+rVV10", "starting_structure": "a guess, made by putting other elements into a known structure and scaling its cell"}, "values": {"conductivity_W_per_m_K": null}, "ground_state": {"method": "r²SCAN+rVV10", "program": "dft", "energy_above_hull_meV_per_atom": 113, "magnetic_order": "none"}, "notes_on_the_results": {"notes": ["The conductivity isn't settled, since the fitted force constants give imaginary phonons, among them one of 6i cm⁻¹ at q = (4/11, 0, 0) (in the Brillouin zone of Ibam), moving the atoms mostly along c, with 57% of its kinetic energy on Se and 43% on Sn, which may be the fit's error or a real instability.", "With the imaginary modes simply left out, phono3py gives 1.9 W/(m K) at 300 K, as a mean over directions, with principal values from 0.29 to 5.1. That is by relaxation times and tunnelling, and without four-phonon scattering. It may be far off, and counts as no value. In our test in DFT, five real crystals with modes of up to 110i cm⁻¹ came out at 0.3 to 1.9 times their measured conductivities.", "Its harmonic spectrum, by frozen waves, leaves it unsettled whether any mode is imaginary. The lowest came out at 3i cm⁻¹ at q = (1/2, 1/2, 0).", "The remaining notes are on the crystal's structure and ground state.", "The crystal lies 113 meV per atom above another structure of this formula, a measured one (COD 1548807) in space group P-3m1."]}, "run_times": {"this_property": ["Drawing of randomly displaced supercells: 1 s on 4 vCPUs (Intel Xeon).", "r²SCAN+rVV10 single point, 80 runs: from 8 s (24 atoms, 12 k-points) to 22 s (30 atoms, 9 k-points) on 16 vCPUs, summing to 17 min.", "r²SCAN+rVV10 single point, 80 runs: from 18 s (18 atoms, 9 k-points) to 33 s (24 atoms, 9 k-points) on 4 vCPUs (Intel Xeon), summing to 36 min.", "r²SCAN DFPT permittivity and Born charges with their ground state (6 atoms, 72 k-points, 6×6×6 k-mesh for the density and further k-points of its own for the field's response): 1.9 min on 4 vCPUs (Intel Xeon).", "phono3py, harmonic phonons, after a fit of force constants to given forces (6 atoms, 2,178 q-points): 15 s on 16 vCPUs (Intel Xeon).", "phono3py, phonon Boltzmann transport by relaxation times with three-phonon scattering, after a fit of force constants to given forces (6 atoms, 2,178 q-points): 3.0 min on 16 vCPUs (Intel Xeon).", "Together these used 7.9 vCPU-hours."]}}